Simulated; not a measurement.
{"formula": "NbCrGa", "space_group": "Amm2", "property": "plasma frequency and Fermi velocity", "method": {"name": "r²SCAN", "program": "The DFT code and BoltzTraP2 26.3.1", "known_error": "In our tests on 28 metals, its plasma frequencies missed the measured ones by 13% in the median and were mostly too high, most of all in the magnets Fe and FeSn, at 1.7 and 2.6 times the measured."}, "notes": ["BoltzTraP2 interpolated the bands from 1194 irreducible k-points. The sums over the Fermi surface are at 300 K, without spin–orbit coupling, averaged over magnetic domains. The plasma frequency is Drude's, unscreened. All electrons are taken to have one mean free path λ, which isn't calculated. Correlations that make electrons heavier are left out.", "These are the figures of the magnetic order that is given, and can change much with that order.", "The remaining notes are on the crystal's structure and ground state.", "r²SCAN puts the magnetic metals Cr, Fe and Co too low in energy beside many of their compounds, so one that has been made can seem unstable, most of all where that element is among its competing phases.", "r²SCAN can give a metal moments that are too large, or that the real one lacks, and can choose the wrong order."], "caution": "The crystal's structure or ground state is in some doubt; see the notes after the results.", "structure": {"cell": {"a": 8.038, "b": 5.034, "c": 8.946}, "sites": [["Nb", "4c", 0.184, 0, 0], ["Nb", "4c", 0.3095, 0, 0.3388], ["Cr", "4c", 0.2394, 0, 0.6771], ["Cr", "4d", 0, 0.2409, 0.2494], ["Ga", "2a", 0, 0, 0.4944], ["Ga", "2b", 0.5, 0, 0.8416], ["Ga", "4e", 0.5, 0.2453, 0.0863]], "relaxed_in": "r²SCAN", "starting_structure": "a calculated one from the Alexandria database"}, "values": {"plasma_frequency_eV": 1.28, "rms_fermi_velocity_1e5_m_per_s": 1.17, "resistivity_times_mean_free_path_1e-16_ohm_m2": 38.6, "lowest_plasma_frequency_eV": 1.26, "highest_plasma_frequency_eV": 1.3, "resistivity_times_mean_free_path_along_best_axis_1e-16_ohm_m2": 36.6, "resistivity_times_mean_free_path_along_worst_axis_1e-16_ohm_m2": 40.7}, "ground_state": {"method": "r²SCAN", "program": "dft", "energy_above_hull_meV_per_atom": 127, "magnetic_order": "antiferromagnetic"}, "notes_on_the_results": {"notes": ["The plasma frequency is 1.30 eV along b, 1.27 along c and 1.26 along a, with a root mean square of 1.28. On their own k-mesh, these sums have 0.69 states per eV and atom at the Fermi level.", "The resistivity times λ is 36.6 × 10⁻¹⁶ Ω m² along b, 38.6 along c and 40.7 along a, with a harmonic mean of 38.6.", "The remaining notes are on the crystal's structure and ground state.", "In its magnetic order, a distortion strains the crystal by up to 0.5% and shifts atoms by up to 0.03 Å, which is averaged out in the structure that is given."]}, "run_times": {"this_property": ["r²SCAN single point with band energies, 10 runs (24 atoms, 240 k-points, spin-polarised): from 91 s (bands at 73 k-points) to 6.0 min (bands at 398 k-points) on 16 vCPUs (AMD EPYC), summing to 38 min.", "BoltzTraP2, band interpolation and Boltzmann transport, 4 runs (24 atoms, 22 bands): from 5 s (73 irreducible k-points) to 13 s (1,194 irreducible k-points) on 4 vCPUs (AMD EPYC), summing to 31 s.", "Together these used 10 vCPU-hours."]}}